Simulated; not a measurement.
{"formula": "Ti5CuBi3", "space_group": "P6_3/mcm", "property": "orbital make-up of the electronic states", "method": {"name": "r²SCAN, with Löwdin's projections of the states", "program": "our DFT code", "known_error": "In our tests on 61 crystals, our DFT code and VASP agreed within 0.05 eV on a centre and 1 point on a share nine times in ten, but another choice of orbitals often changes a share by 10 to 60% of itself, and typically moves a centre by 0.1 eV, or by 0.3 for an early metal's d and 0.7 for a metal's p."}, "notes": ["Our DFT code projects the states on free atoms' orbitals, made orthogonal by Löwdin's method, and our own script averages over energy, so counts and shares are approximate.", "A shell's centre is the mean energy of the middle 80% of its filled states, over all its element's atoms, and its marks are the means around their 10% and 90% points. Its count includes its share of the bonds, so a formally empty shell has one too.", "Energies are from the Fermi level, and states are counted down to −12 eV, or −17 for Ti 3d, Bi 6s and Bi 6p. A shell may have gaps between its marks, so its centre is a mean and needn't be a level. Weight in a distant band can pull a mark far out, and the centre too.", "Densities of states are of both spins, and are converged to about 5%, except beside narrow peaks and in dips. Those at the Fermi level are averaged over about 0.1 eV, so beside a steep edge they take in its tail.", "The rest of the states lies in shells that aren't named, such as most elements' outer s, or in no orbital, as between the atoms. Most metals' empty p shells aren't projected on, so their neighbours' counts and shares take in part of that weight.", "These states are calculated without spin–orbit coupling, which would split Bi 6p."], "values": {"filled_shells": {"Ti 3d": {"electrons_per_atom": 3.1, "centre_eV": -1.55, "lower_mark_eV": -4.4, "upper_mark_eV": -0.3}, "Cu 3d": {"electrons_per_atom": 9.6, "centre_eV": -3.36, "lower_mark_eV": -4.0, "upper_mark_eV": -2.3}, "Bi 6s": {"electrons_per_atom": 1.6, "centre_eV": -12.0, "lower_mark_eV": -12.9, "upper_mark_eV": -9.1}, "Bi 6p": {"electrons_per_atom": 3.7, "centre_eV": -3.84, "lower_mark_eV": -5.8, "upper_mark_eV": -1.9}}, "states_at_the_fermi_level_per_eV_per_atom": 0.55, "mean_states_per_eV_per_atom_in_ranges_from_the_fermi_level": {"−1.5 to 0 eV": 0.79, "−0.3 to 0 eV": 0.73, "0 to 0.3 eV": 0.56, "0 to 1.5 eV": 1.1}, "shares_at_the_fermi_level_percent": {"Ti 3d": 85, "Bi 6p": 3, "Cu 3d": 3, "the rest": 8}, "states_at_the_fermi_level_per_eV_per_atom_of_its_element": {"Ti 3d": 0.84, "Cu 3d": 0.15, "Bi 6s": 0.007, "Bi 6p": 0.056}}, "structure": {"cell": {"a": 8.339, "c": 5.584}, "sites": [["Ti", "4d", "1/3", "2/3", 0], ["Ti", "6g", 0.2623, 0, 0.25], ["Cu", "2b", 0, 0, 0], ["Bi", "6g", 0.6171, 0, 0.25]], "relaxed_in": "r²SCAN", "starting_structure": "a calculated one from the Materials Project"}, "ground_state": {"method": "r²SCAN", "program": "our DFT code", "energy_above_hull_meV_per_atom": 16, "magnetic_order": "none"}, "notes_on_the_results": {"notes": ["Within 1.5 eV of the Fermi level the density of states, per eV and atom and averaged over about 0.1 eV, is highest (1.91) at +1.15 eV. Within 1.5 eV of the Fermi level it is lowest (0.35) at −1.30 eV."]}, "run_times": {"this_property": ["Our DFT code, r²SCAN single point with density of states (18 atoms, 175 k-points, 972-point k-mesh for the density of states): 27 s on 16 vCPUs (AMD EPYC)."]}}